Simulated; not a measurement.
{"formula": "Sr2Ag6Sn", "space_group": "P-3m1", "property": "Bader charges", "method": {"name": "r²SCAN, with Bader's analysis of the density", "program": "our DFT code", "known_error": "In our tests on over 100 crystals, our DFT code's and VASP's mean charges of an element differed by 0.01 e in the median, and by about 0.3 e at most, in perchlorates, where our DFT code's match a calculation with all the electrons."}, "notes": ["A Bader charge is not an oxidation state: in a salt it's usually smaller, and in an alloy it also counts how the atoms share the space.", "Our own script averages the atoms' charges, and gives any maximum of the density on a bond between two like atoms of a non-metal or metalloid to those atoms.", "Electrons between the atoms, as in an electride, count as an atom's unless the density has a maximum there.", "The values leave out spin–orbit coupling."], "structure": {"cell": {"a": 6.083, "c": 6.487}, "sites": [["Sr", "2d", "1/3", "2/3", 0.1504], ["Ag", "6i", 0.1784, 0.8216, 0.6602], ["Sn", "1a", 0, 0, 0]], "relaxed_in": "r²SCAN", "starting_structure": "a calculated one from the Alexandria database"}, "values": {"mean_charges_e": {"Sr": 1.38, "Ag": -0.39, "Sn": -0.45}, "mean_basin_volumes_Å3": {"Sr": 19.8, "Ag": 23.1, "Sn": 29.5}}, "ground_state": {"method": "r²SCAN", "program": "our DFT code", "energy_above_hull_meV_per_atom": 66, "magnetic_order": "none"}, "run_times": {"this_property": ["Our DFT code, r²SCAN single point with Bader charges (9 atoms, 486 k-points): 28 s on 4 vCPUs (AMD EPYC)."]}}